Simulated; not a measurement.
{"property": "migration barrier of a dopant or an impurity", "host": "ZrO2", "host_structure": "monoclinic", "guest": "N", "defect": "interstitial N", "charge": 3, "unpaired_electrons": 0, "choice_of_charge": "A rough first look in r²SCAN tried the charges +3, +1, −1 and −3. This one was taken as the lowest of those over part of the gap. It needn't be the stable one at a given Fermi level.", "definition": "The highest point of the lowest path that was found on which the guest can travel without end in at least one direction, counted from the defect's lowest form (a form is a relaxed local minimum), at a fixed charge and spin. As for diffusion in equilibrium, the path needn't pass through that form, though a guest that starts there has to get out of it first. The guest may take a host atom's site while that atom stays beside it (within 3.3 Å for the lowest form, unless the path has a lower one, and about 4.7 Å on the way, or 0.3 Å more in the larger cell). It leaves out the energy to form the defect, and any trapping at others.", "method": "Plane-wave PAW DFT in our DFT code, on the host's r²SCAN lattice, with the supercell fixed and all atoms free. Forms were relaxed from many starts and joined by climbing-image elastic bands, in r²SCAN at 420 eV, in 96 sites with one mean-value k-point. The search then went on from its low forms and hops in 240 sites with the Γ point. In all it took 193 relaxations and 160 bands in r²SCAN. r²SCAN's barrier is from single points on the deciding structures, at 520 eV with one mean-value k-point. HSE06's adds to each of those the change from r²SCAN to HSE06 in the 96-site cell, where both relaxed the forms and the bands. HSE06 had no search of its own. The barrier has no spin polarisation. Single points at 420 eV, with the searches' k-points, then tested the lowest form and the highest saddle against r²SCAN's triplet and, if that lay under 2.5 eV above, against a start with opposite spins. Warnings about magnetism can come from those. A charged cell has a uniform background, and no correction, which would nearly cancel in a barrier. There is no zero-point, thermal, spin–orbit or added dispersion term.", "known_errors": "Against measured barriers of interstitials, r²SCAN missed 13 in covalent semiconductors, mostly silicon, by 0.11 eV on average (at worst 0.75 too low); 5 of H, Li and He in TiO₂, SnO₂ and In₂O₃ by 0.42 eV on average (at worst 1.15 too low); and 10 loosely measured ones, most in nitrides, by 0.43 eV on average (at worst 1.15 too low). HSE06 did about as well. None was of a halogen or in HfO₂, ZrO₂ or Al₂O₃, and a measured barrier can include trapping or be along a harder direction. The search can miss a lower form or path. A second one, with other random starts and twice the effort, moved 3 of 97 barriers by over 0.1 eV. VASP, on the same structures, came within 0.02 eV of 18 r²SCAN barriers of closed-shell defects in hosts with a gap, on average, and 0.11 at worst.", "migration_barrier_eV": {"r2SCAN": 1.85, "HSE06": 1.51}, "r2SCAN_barrier_is_for_travel": "within the (1 0 0) plane", "directions": {"about": "These are r²SCAN's as relaxed, and those by extent count from form A. Directions and planes are in the conventional cell, and stand for their equivalents, which together may span more dimensions than one path does. All but the lowest had a lighter search, and so are upper bounds.", "r2SCAN_barriers_by_extent_of_travel_eV": {"within the (1 0 0) plane": 1.86, "in all three dimensions": 2.27}}, "path": {"about": "Structures and energies here are r²SCAN's as relaxed, before the final single points, and energies count from form A. A letter stands for all of a form's copies by symmetry, and a hop may be taken either way. Up to five of the lowest forms are listed, with those on the path. Other atoms than those named may lie well off their sites.", "forms": {"A": {"r2SCAN_energy_eV": 0.0, "is": "N between the sites. Nearest to the guest are 2 O at 1.26 to 1.28 Å."}, "B": {"r2SCAN_energy_eV": 0.25, "is": "N between the sites, with a displaced Zr atom 2.4 Å from it. Nearest to the guest are 2 O at 1.25 to 1.29 Å."}, "C": {"r2SCAN_energy_eV": 0.31, "is": "N between the sites, with a displaced Zr atom 2.4 Å from it. Nearest to the guest are 3 O at 1.39 to 1.44 Å."}, "D": {"r2SCAN_energy_eV": 0.39, "is": "N between the sites. Nearest to the guest are 2 O at 1.27 to 1.28 Å."}, "E": {"r2SCAN_energy_eV": 0.49, "is": "N between the sites. Nearest to the guest are 3 O at 1.39 to 1.50 Å."}, "F": {"r2SCAN_energy_eV": 0.62, "is": "N between the sites. Nearest to the guest are 2 O at 1.27 to 1.28 Å."}, "G": {"r2SCAN_energy_eV": 0.87, "is": "N between the sites. Nearest to the guest are 2 O at 1.22 to 1.26 Å."}, "H": {"r2SCAN_energy_eV": 1.09, "is": "N between the sites. Nearest to the guest are 2 O at 1.24 Å."}}, "hops": [{"hop": 1, "between": ["A", "G"], "largest_moves": "N by 0.8 Å and O by 0.8 Å", "r2SCAN_energies_along_it_eV": [0.0, 0.44, 0.98, 0.94, 0.87]}, {"hop": 2, "between": ["H", "G"], "largest_moves": "N by 1.6 Å, O by 1.3 Å and O by 1.3 Å", "r2SCAN_energies_along_it_eV": [1.09, 1.46, 1.67, 1.86, 1.74, 1.18, 0.87], "is_the_highest": true}, {"hop": 3, "between": ["F", "H"], "largest_moves": "N by 0.8 Å and O by 0.8 Å", "r2SCAN_energies_along_it_eV": [0.62, 0.67, 0.84, 1.19, 1.09]}, {"hop": 4, "between": ["F", "D"], "largest_moves": "N by 0.7 Å", "r2SCAN_energies_along_it_eV": [0.62, 0.64, 0.69, 0.51, 0.39]}, {"hop": 5, "between": ["D", "A"], "largest_moves": "N by 1.1 Å", "r2SCAN_energies_along_it_eV": [0.39, 0.66, 0.65, 0.85, 0.37, 0.0]}], "a_sequence_of_hops_that_repeats": [1, 2, 3, 4, 5], "at_the_highest_saddle": "Nearest to the guest are 3 O at 1.35 to 1.41 Å."}, "r2SCAN_as_relaxed_by_sites_in_the_supercell_eV": {"96": 1.95, "240": 1.86, "96, for the larger cell's form and saddle": 1.94}, "structures": {"about": "The cells are the host's r²SCAN ones. The atoms are those within 4.5 Å of the guest, in Å from it, as r²SCAN relaxed them. The saddle needn't lie beside the lowest form.", "space_group": "P2_1/c (14)", "conventional_cell_ang": [[5.154, 0.0, 0.0], [0.0, 5.226, 0.0], [-0.872, 0.0, 5.259]], "supercell_ang": [[-3.41, 10.451, -10.518], [3.41, 10.451, 10.518], [14.59, 0.0, 5.259]], "lowest_form": ["N 0.00 0.00 0.00", "O 0.29 -0.88 -0.86", "O 0.65 1.08 -0.22", "O -2.04 1.14 0.64", "Zr -1.31 -0.40 2.06", "O 0.42 0.73 2.36", "O -0.20 -2.06 1.44", "Zr 2.44 0.00 -1.15", "O -1.50 1.16 -1.98", "O -2.45 -1.45 0.40", "Zr -0.99 -2.78 -0.49", "Zr -1.07 2.74 -0.60", "O 2.73 -1.44 0.37", "O 1.30 0.68 -2.78", "O -1.81 -1.54 -2.19", "Zr 1.64 2.28 1.74", "Zr -3.15 0.03 -1.00", "O 3.09 1.12 0.57", "Zr -0.48 -0.34 -3.32", "O -0.11 3.26 1.25", "O 0.87 -3.55 -0.38", "Zr 1.60 -3.03 1.63", "O 2.26 -1.53 3.01", "O -0.58 -1.03 3.97", "O 3.17 -1.53 -2.27", "O -2.42 1.14 3.26", "O 0.33 4.02 -1.32", "O 0.74 -1.88 -3.84", "Zr 3.85 -0.42 2.05", "Zr 1.17 0.03 4.27", "O 2.76 1.16 3.26", "O 3.76 1.20 -2.05", "O -2.90 -1.53 3.03"], "highest_saddle": ["N 0.00 0.00 0.00", "O 0.34 -0.95 -0.90", "O 0.83 1.13 -0.05", "O 0.06 -0.47 1.33", "Zr -1.94 0.71 -0.43", "Zr 1.62 0.94 2.01", "O 2.67 -0.69 0.71", "O -2.67 -0.74 0.79", "O -2.25 -0.57 -2.00", "Zr 2.07 -2.19 -0.68", "O -2.14 2.10 1.03", "O -1.82 2.09 -1.84", "Zr -1.51 -1.79 2.37", "Zr -0.62 -1.69 -2.98", "O 0.29 2.36 2.58", "O 3.01 -0.57 -1.94", "O 0.57 -0.16 -3.62", "O 0.74 -3.61 0.00", "O 2.97 2.08 0.90", "O 1.12 2.45 -2.63", "Zr 1.92 3.17 -0.79", "O 0.24 -2.83 2.65", "O 1.12 -2.72 -2.57", "O -2.12 -3.22 0.91", "O -1.66 -3.21 -1.71", "O 2.18 -0.55 3.34", "Zr -3.31 -2.24 -0.73", "Zr 2.32 0.91 -3.35", "O 0.10 4.08 -0.95", "Zr 4.16 0.48 -0.31", "O -0.61 -0.89 4.08", "O 3.45 1.97 -1.72", "Zr -3.76 0.94 2.04", "O -4.16 1.42 -0.15"]}, "warnings_in_any_run_including_those_set_aside": {"cutoff_below_recommended": "The cutoff of 420 eV is below the recommended 500 eV.", "neb_end_point": "The first end point is at least 0.011 eV higher than another geometry on the same side of the energy maximum, so the barrier from this end point is underestimated.", "lost_moment": "An atom or the cell lost its initial magnetic moment."}, "run_times": ["a first look at one charge, with several r²SCAN relaxations side by side, in our DFT code (97 atoms): 404 s on 16 vCPUs (AMD EPYC).", "a stretch of the search, which is many r²SCAN relaxations and elastic bands, in our DFT code, 6 runs (97 to 241 atoms): 633 to 6,511 s each on 16 vCPUs (AMD EPYC).", "r²SCAN single point, in our DFT code, 2 runs (97 atoms): 20 to 29 s each on 16 vCPUs (AMD EPYC).", "r²SCAN single point, at the higher cutoff and on the finer mesh, in our DFT code, 3 runs (241 atoms): 70 to 89 s each on 16 vCPUs (AMD EPYC).", "relaxations in r²SCAN and then in HSE06, in our DFT code (97 atoms): 105 s on 16 vCPUs (AMD EPYC).", "elastic bands in r²SCAN and then in HSE06, with their ends' relaxations, in our DFT code, 2 runs (97 atoms): 681 to 1,037 s each on 16 vCPUs (AMD EPYC).", "HSE06 single point, in our DFT code (97 atoms): 62 s on 16 vCPUs (AMD EPYC).", "r²SCAN single points that test a closed shell against spin-polarised states, in our DFT code (241 atoms): 407 s on 16 vCPUs (Intel Xeon).", "r²SCAN and HSE06 single points that test a closed shell against spin-polarised states, in our DFT code, 2 runs (97 atoms): 251 to 271 s each on 16 vCPUs (AMD EPYC)."]}